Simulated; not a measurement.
{"formula": "Mg2Co", "space_group": "Fddd", "property": "a calculation that gave no result", "of": {"calculation": "magnetocrystalline anisotropy", "settings": {"functional": "r2SCAN", "self-consistent": false}}, "method": {"name": "magnetocrystalline anisotropy, for the crystal as relaxed in r²SCAN", "program": "dft"}, "notes": ["The remaining notes are on the crystal's structure and ground state.", "r²SCAN puts the magnetic metals Cr, Fe and Co too low in energy beside many of their compounds, so one that has been made can seem unstable, most of all where that element is among its competing phases.", "r²SCAN can give a metal moments that are too large, or that the real one lacks, and can choose the wrong order."], "structure": {"origin_choice": 2, "cell": {"a": 5.208, "b": 8.704, "c": 18.083}, "sites": [["Mg", "16f", 0.125, 0.2903, 0.125], ["Mg", "16g", 0.125, 0.125, 0.5395], ["Co", "16g", 0.125, 0.125, 0.2519]], "relaxed_in": "r²SCAN", "starting_structure": "a calculated one from the Open Quantum Materials Database"}, "ground_state": {"method": "r²SCAN", "program": "dft", "energy_above_hull_meV_per_atom": 86, "magnetic_order": "ferromagnetic"}, "notes_on_the_results": {"notes": ["The anisotropy is not settled, since the spins' response to spin–orbit coupling comes out unstable. An unstable response may be the method's fault, or the calculated collinear order may be no minimum."]}, "run_times": {"this_calculation": ["r²SCAN single point with force-theorem magnetic anisotropy, stopped by an error, 3 runs (12 atoms, 256 k-points, spin-polarised): 55 s to 1.9 min each on 16 vCPUs, summing to 3.9 min."]}}